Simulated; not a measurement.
{"material": "amorphous Hf₀.₆Sm₀.₄O₁.₈ on GaN", "family": "amorphous insulators on GaN and silicon carbide", "design": {"channel": "GaN", "host": "Hf", "guest": "Sm", "share": 0.4, "nitrogen": 0}, "what": "one periodic stack of amorphous Hf₀.₆Sm₀.₄O₁.₈ and GaN(0001), with two interfaces", "formula": "Ga120Hf21Sm14H18N120O72", "method": "Quenched from the melt with the learned potential PET-MAD, and partly relaxed in r²SCAN (our DFT code) with the channel's inner planes held. The barriers use this stack's line-up, HSE06 edges for the channel, and dielectric-dependent PBE0 edges for the vibrating glass. The channel is two mirrored halves, whose backs are capped with hydrogen and face each other across a gap.", "check_against_measurements": {"summary": "Barriers for holes were compared with 18 photoemission values from three groups, mostly of simple oxides on GaN. A change of insulator within one group's values was 0.63 eV off, against 1.03 eV for predicting no change, but among the metal oxides alone it was hardly better than predicting no change. Barriers for electrons failed the same check (1.6 eV off, no better than no change), and oxynitrides, the interface's own dipole and the other properties are unchecked.", "properties": {"barrier for holes": {"bar": "missed, with an error in a change of 0.63 eV, where 0.5 was allowed and predicting no change gives 1.03", "least_change_taken_as_resolved": "0.65 eV"}}, "failed": {"barrier for electrons": "an error in a change of 1.63 eV, against a bar of 0.50 and 1.60 for predicting no change"}}, "caveats": ["The learned potential treated Sm as Y. DFT has Sm with its 4f shell in the core, so the edges leave out any 4f levels.", "The hybrid's gaps of these glasses can miss those of real films by about 2 eV either way. Silica's is 9.9 eV against a measured 8.9 (Afanas'ev and Stesmans, 2000), and MgO's barriers on GaN are 2.3 eV for holes and 0.1 for electrons, against a measured 1.2 and 2.8 (Supardan and colleagues, 2019)."], "caution": "Some of these results are doubtful; see the notes after them.", "against_photoemission": "This very pair wasn't compared. In the check's HfO₂ on GaN, the barrier for holes is 0.31 eV above the median of 2 series of measurements (whose values span 1.3 eV). This design may miss by another amount.", "quench_ps": 13.8, "barriers_ev": {"electrons": 1.248, "holes": 1.561}, "r2scan_gap_at_one_k_point_ev": 2.267, "largest_force_left_ev_angstrom": 0.07, "structure_from_learned_potential": {"lattice_angstrom": [[9.567, 5.524, 0.0], [-9.567, 5.524, 0.0], [0.0, 0.0, 45.055]], "sites_fractional": [["Ga", 0.0075, 0.5037, 0.6212], ["Ga", 0.1659, 0.8384, 0.6211], ["Ga", 0.9994, 0.0081, 0.6238], ["Ga", 0.1714, 0.3376, 0.6229], ["Ga", 0.3393, 0.6653, 0.6226], ["Ga", 0.3327, 0.1708, 0.6218], ["Ga", 0.5051, 0.5033, 0.6239], ["Ga", 0.6691, 0.8373, 0.6243], ["Ga", 0.4989, 0.0041, 0.622], ["Ga", 0.6699, 0.3366, 0.623], ["Ga", 0.8368, 0.6687, 0.6239], ["Ga", 0.8309, 0.1672, 0.6243], ["N", 0.174, 0.6723, 0.6083], ["N", 0.3343, 0.0043, 0.6077], ["N", 0.1675, 0.1703, 0.6082], ["N", 0.3382, 0.5008, 0.6079], ["N", 0.5023, 0.8377, 0.6094], ["N", 0.5038, 0.3371, 0.6088], ["N", 0.6707, 0.6707, 0.6096], ["N", 0.8321, 0.0028, 0.6087], ["N", 0.6671, 0.1694, 0.6087], ["N", 0.8366, 0.5025, 0.6088], ["N", 0.9975, 0.8379, 0.609], ["N", 0.0008, 0.3322, 0.609], ["Ga", 0.1681, 0.6675, 0.565], ["Ga", 0.3337, 0.0007, 0.5648], ["Ga", 0.1665, 0.1671, 0.5651], ["Ga", 0.3339, 0.4996, 0.565], ["Ga", 0.5006, 0.8339, 0.5656], ["Ga", 0.5008, 0.3342, 0.5654], ["Ga", 0.6671, 0.6673, 0.5659], ["Ga", 0.833, 0.0002, 0.5656], ["Ga", 0.6673, 0.1673, 0.5653], ["Ga", 0.8334, 0.5005, 0.5653], ["Ga", 0.999, 0.8341, 0.5654], ["Ga", 0.9998, 0.3323, 0.5655], ["N", 0.0, 0.5, 0.5509], ["N", 0.1667, 0.8333, 0.5509], ["N", 0.0, 0.0, 0.5509], ["N", 0.1667, 0.3333, 0.5509], ["N", 0.3333, 0.6667, 0.5509], ["N", 0.3333, 0.1667, 0.5509], ["N", 0.5, 0.5, 0.5509], ["N", 0.6667, 0.8333, 0.5509], ["N", 0.5, 0.0, 0.5509], ["N", 0.6667, 0.3333, 0.5509], ["N", 0.8333, 0.6667, 0.5509], ["N", 0.8333, 0.1667, 0.5509], ["Ga", 0.0, 0.5, 0.5074], ["Ga", 0.1667, 0.8333, 0.5074], ["Ga", 0.0, 0.0, 0.5074], ["Ga", 0.1667, 0.3333, 0.5074], ["Ga", 0.3333, 0.6667, 0.5074], ["Ga", 0.3333, 0.1667, 0.5074], ["Ga", 0.5, 0.5, 0.5074], ["Ga", 0.6667, 0.8333, 0.5074], ["Ga", 0.5, 0.0, 0.5074], ["Ga", 0.6667, 0.3333, 0.5074], ["Ga", 0.8333, 0.6667, 0.5074], ["Ga", 0.8333, 0.1667, 0.5074], ["N", 0.1667, 0.6667, 0.4932], ["N", 0.3333, 1.0, 0.4932], ["N", 0.1667, 0.1667, 0.4932], ["N", 0.3333, 0.5, 0.4932], ["N", 0.5, 0.8333, 0.4932], ["N", 0.5, 0.3333, 0.4932], ["N", 0.6667, 0.6667, 0.4932], ["N", 0.8333, 1.0, 0.4932], ["N", 0.6667, 0.1667, 0.4932], ["N", 0.8333, 0.5, 0.4932], ["N", 0.0, 0.8333, 0.4932], ["N", 1.0, 0.3333, 0.4932], ["Ga", 0.1667, 0.6667, 0.4498], ["Ga", 0.3333, 1.0, 0.4498], ["Ga", 0.1667, 0.1667, 0.4498], ["Ga", 0.3333, 0.5, 0.4498], ["Ga", 0.5, 0.8333, 0.4498], ["Ga", 0.5, 0.3333, 0.4498], ["Ga", 0.6667, 0.6667, 0.4498], ["Ga", 0.8333, 1.0, 0.4498], ["Ga", 0.6667, 0.1667, 0.4498], ["Ga", 0.8333, 0.5, 0.4498], ["Ga", 0.0, 0.8333, 0.4498], ["Ga", 1.0, 0.3333, 0.4498], ["N", 0.0, 0.5, 0.4356], ["N", 0.1667, 0.8333, 0.4356], ["N", 0.0, 0.0, 0.4356], ["N", 0.1667, 0.3333, 0.4356], ["N", 0.3333, 0.6667, 0.4356], ["N", 0.3333, 0.1667, 0.4356], ["N", 0.5, 0.5, 0.4356], ["N", 0.6667, 0.8333, 0.4356], ["N", 0.5, 0.0, 0.4356], ["N", 0.6667, 0.3333, 0.4356], ["N", 0.8333, 0.6667, 0.4356], ["N", 0.8333, 0.1667, 0.4356], ["Ga", 0.0, 0.5, 0.3922], ["Ga", 0.1667, 0.8333, 0.3922], ["Ga", 0.0, 0.0, 0.3922], ["Ga", 0.1667, 0.3333, 0.3922], ["Ga", 0.3333, 0.6667, 0.3922], ["Ga", 0.3333, 0.1667, 0.3922], ["Ga", 0.5, 0.5, 0.3922], ["Ga", 0.6667, 0.8333, 0.3922], ["Ga", 0.5, 0.0, 0.3922], ["Ga", 0.6667, 0.3333, 0.3922], ["Ga", 0.8333, 0.6667, 0.3922], ["Ga", 0.8333, 0.1667, 0.3922], ["N", 0.1667, 0.6667, 0.378], ["N", 0.3333, 1.0, 0.378], ["N", 0.1667, 0.1667, 0.378], ["N", 0.3333, 0.5, 0.378], ["N", 0.5, 0.8333, 0.378], ["N", 0.5, 0.3333, 0.378], ["N", 0.6667, 0.6667, 0.378], ["N", 0.8333, 1.0, 0.378], ["N", 0.6667, 0.1667, 0.378], ["N", 0.8333, 0.5, 0.378], ["N", 0.0, 0.8333, 0.378], ["N", 1.0, 0.3333, 0.378], ["H", 0.3333, 1.0, 0.3553], ["H", 0.1667, 0.1667, 0.3553], ["H", 0.3333, 0.5, 0.3553], ["H", 0.5, 0.8333, 0.3553], ["H", 0.6667, 0.6667, 0.3553], ["H", 0.6667, 0.1667, 0.3553], ["H", 0.8333, 0.5, 0.3553], ["H", 0.0, 0.8333, 0.3553], ["H", 1.0, 0.3333, 0.3553], ["Ga", 0.9976, 0.4984, 0.0004], ["Ga", 0.1678, 0.8324, 0.998], ["Ga", 0.9954, 0.9987, 0.9994], ["Ga", 0.1629, 0.3304, 0.0028], ["Ga", 0.3318, 0.6626, 0.0004], ["Ga", 0.3256, 0.1635, 0.0019], ["Ga", 0.4994, 0.4965, 0.9991], ["Ga", 0.6628, 0.8223, 0.9996], ["Ga", 0.4961, 0.9995, 0.9998], ["Ga", 0.6604, 0.3296, 0.0011], ["Ga", 0.8315, 0.6649, 0.9999], ["Ga", 0.8269, 0.1618, 1.0], ["N", 0.1648, 0.6646, 0.0139], ["N", 0.329, 0.9974, 0.0144], ["N", 0.1601, 0.1631, 0.0157], ["N", 0.3334, 0.4978, 0.0143], ["N", 0.4981, 0.8316, 0.0133], ["N", 0.4946, 0.3289, 0.0147], ["N", 0.6647, 0.6598, 0.0153], ["N", 0.8275, 0.9957, 0.0139], ["N", 0.6621, 0.1633, 0.0146], ["N", 0.8305, 0.4967, 0.0141], ["N", 0.0005, 0.833, 0.0128], ["N", 0.9941, 0.33, 0.0144], ["Ga", 0.1665, 0.6669, 0.0573], ["Ga", 0.3326, 0.9991, 0.0576], ["Ga", 0.1655, 0.1656, 0.0583], ["Ga", 0.3344, 0.5003, 0.0577], ["Ga", 0.5006, 0.8335, 0.057], ["Ga", 0.4996, 0.3333, 0.0577], ["Ga", 0.6665, 0.6657, 0.0578], ["Ga", 0.8328, 0.9995, 0.0572], ["Ga", 0.666, 0.166, 0.0577], ["Ga", 0.833, 0.4996, 0.0575], ["Ga", 0.0005, 0.8335, 0.0568], ["Ga", 0.9987, 0.3329, 0.0578], ["N", 0.0, 0.5, 0.0718], ["N", 0.1667, 0.8333, 0.0718], ["N", 0.0, 0.0, 0.0718], ["N", 0.1667, 0.3333, 0.0718], ["N", 0.3333, 0.6667, 0.0718], ["N", 0.3333, 0.1667, 0.0718], ["N", 0.5, 0.5, 0.0718], ["N", 0.6667, 0.8333, 0.0718], ["N", 0.5, 0.0, 0.0718], ["N", 0.6667, 0.3333, 0.0718], ["N", 0.8333, 0.6667, 0.0718], ["N", 0.8333, 0.1667, 0.0718], ["Ga", 0.0, 0.5, 0.1153], ["Ga", 0.1667, 0.8333, 0.1153], ["Ga", 0.0, 0.0, 0.1153], ["Ga", 0.1667, 0.3333, 0.1153], ["Ga", 0.3333, 0.6667, 0.1153], ["Ga", 0.3333, 0.1667, 0.1153], ["Ga", 0.5, 0.5, 0.1153], ["Ga", 0.6667, 0.8333, 0.1153], ["Ga", 0.5, 0.0, 0.1153], ["Ga", 0.6667, 0.3333, 0.1153], ["Ga", 0.8333, 0.6667, 0.1153], ["Ga", 0.8333, 0.1667, 0.1153], ["N", 0.1667, 0.6667, 0.1295], ["N", 0.3333, 1.0, 0.1295], ["N", 0.1667, 0.1667, 0.1295], ["N", 0.3333, 0.5, 0.1295], ["N", 0.5, 0.8333, 0.1295], ["N", 0.5, 0.3333, 0.1295], ["N", 0.6667, 0.6667, 0.1295], ["N", 0.8333, 1.0, 0.1295], ["N", 0.6667, 0.1667, 0.1295], ["N", 0.8333, 0.5, 0.1295], ["N", 0.0, 0.8333, 0.1295], ["N", 1.0, 0.3333, 0.1295], ["Ga", 0.1667, 0.6667, 0.1729], ["Ga", 0.3333, 1.0, 0.1729], ["Ga", 0.1667, 0.1667, 0.1729], ["Ga", 0.3333, 0.5, 0.1729], ["Ga", 0.5, 0.8333, 0.1729], ["Ga", 0.5, 0.3333, 0.1729], ["Ga", 0.6667, 0.6667, 0.1729], ["Ga", 0.8333, 1.0, 0.1729], ["Ga", 0.6667, 0.1667, 0.1729], ["Ga", 0.8333, 0.5, 0.1729], ["Ga", 0.0, 0.8333, 0.1729], ["Ga", 1.0, 0.3333, 0.1729], ["N", 0.0, 0.5, 0.1871], ["N", 0.1667, 0.8333, 0.1871], ["N", 0.0, 0.0, 0.1871], ["N", 0.1667, 0.3333, 0.1871], ["N", 0.3333, 0.6667, 0.1871], ["N", 0.3333, 0.1667, 0.1871], ["N", 0.5, 0.5, 0.1871], ["N", 0.6667, 0.8333, 0.1871], ["N", 0.5, 0.0, 0.1871], ["N", 0.6667, 0.3333, 0.1871], ["N", 0.8333, 0.6667, 0.1871], ["N", 0.8333, 0.1667, 0.1871], ["Ga", 0.0, 0.5, 0.2306], ["Ga", 0.1667, 0.8333, 0.2306], ["Ga", 0.0, 0.0, 0.2306], ["Ga", 0.1667, 0.3333, 0.2306], ["Ga", 0.3333, 0.6667, 0.2306], ["Ga", 0.3333, 0.1667, 0.2306], ["Ga", 0.5, 0.5, 0.2306], ["Ga", 0.6667, 0.8333, 0.2306], ["Ga", 0.5, 0.0, 0.2306], ["Ga", 0.6667, 0.3333, 0.2306], ["Ga", 0.8333, 0.6667, 0.2306], ["Ga", 0.8333, 0.1667, 0.2306], ["N", 0.1667, 0.6667, 0.2448], ["N", 0.3333, 1.0, 0.2448], ["N", 0.1667, 0.1667, 0.2448], ["N", 0.3333, 0.5, 0.2448], ["N", 0.5, 0.8333, 0.2448], ["N", 0.5, 0.3333, 0.2448], ["N", 0.6667, 0.6667, 0.2448], ["N", 0.8333, 1.0, 0.2448], ["N", 0.6667, 0.1667, 0.2448], ["N", 0.8333, 0.5, 0.2448], ["N", 0.0, 0.8333, 0.2448], ["N", 1.0, 0.3333, 0.2448], ["H", 0.3333, 1.0, 0.2674], ["H", 0.1667, 0.1667, 0.2674], ["H", 0.3333, 0.5, 0.2674], ["H", 0.5, 0.8333, 0.2674], ["H", 0.6667, 0.6667, 0.2674], ["H", 0.6667, 0.1667, 0.2674], ["H", 0.8333, 0.5, 0.2674], ["H", 0.0, 0.8333, 0.2674], ["H", 1.0, 0.3333, 0.2674], ["O", 0.8839, 0.1645, 0.8226], ["Sm", 0.0049, 0.2265, 0.6907], ["Hf", 0.8755, 0.9758, 0.7452], ["Hf", 0.4873, 0.1778, 0.685], ["O", 0.0491, 0.6673, 0.7127], ["Hf", 0.1594, 0.1792, 0.9353], ["O", 0.3024, 0.1633, 0.961], ["O", 0.384, 0.363, 0.7913], ["O", 0.1671, 0.5653, 0.8164], ["O", 0.8233, 0.8416, 0.841], ["O", 0.1839, 0.3217, 0.8464], ["O", 0.2589, 0.5757, 0.7211], ["O", 0.8432, 0.6564, 0.959], ["O", 0.6726, 0.3345, 0.6655], ["Sm", 0.4622, 0.1681, 0.9315], ["O", 0.0013, 0.0796, 0.9038], ["O", 0.8153, 0.1569, 0.6654], ["O", 0.8252, 0.1265, 0.73], ["Sm", 0.6993, 0.7034, 0.6945], ["Hf", 0.3607, 0.3562, 0.8743], ["O", 0.2339, 0.7566, 0.7665], ["O", 0.152, 0.3438, 0.7762], ["O", 0.9306, 0.4564, 0.7682], ["O", 0.5483, 0.4324, 0.8972], ["Hf", 0.3978, 0.9945, 0.7467], ["O", 0.9841, 0.3415, 0.9141], ["Hf", 0.6762, 0.5843, 0.9313], ["Hf", 0.9445, 0.0212, 0.8162], ["O", 0.7088, 0.4283, 0.824], ["O", 0.1621, 0.3334, 0.9617], ["O", 0.4476, 0.5229, 0.8459], ["O", 0.6525, 0.314, 0.9599], ["Hf", 0.932, 0.9031, 0.8801], ["O", 0.7782, 0.0397, 0.8815], ["O", 0.1854, 0.8213, 0.957], ["O", 0.3048, 0.0217, 0.7119], ["Hf", 0.8145, 0.3257, 0.9356], ["Sm", 0.6488, 0.9902, 0.6942], ["O", 0.0774, 0.8549, 0.8903], ["O", 0.8945, 0.3814, 0.8606], ["O", 0.1938, 0.6576, 0.9115], ["Sm", 0.4661, 0.721, 0.7464], ["O", 0.3842, 0.9787, 0.8968], ["Hf", 0.7844, 0.291, 0.7413], ["Hf", 0.5856, 0.006, 0.8782], ["O", 0.7402, 0.4239, 0.7219], ["O", 0.3086, 0.3287, 0.7206], ["Hf", 0.0943, 0.5671, 0.742], ["O", 0.5127, 0.5923, 0.7206], ["Hf", 0.2312, 0.23, 0.7574], ["Sm", 0.6964, 0.37, 0.8706], ["Sm", 0.0159, 0.6888, 0.9269], ["O", 0.6707, 0.8424, 0.6654], ["Sm", 0.8895, 0.3953, 0.8137], ["Hf", 0.3079, 0.7667, 0.8078], ["Hf", 0.3548, 0.4858, 0.6908], ["O", 0.6742, 0.7936, 0.9603], ["Sm", 0.9806, 0.2489, 0.8718], ["O", 0.753, 0.9264, 0.7914], ["Hf", 0.168, 0.4827, 0.9328], ["O", 0.4302, 0.8623, 0.7187], ["O", 0.7783, 0.7683, 0.9065], ["O", 0.515, 0.5152, 0.665], ["O", 0.34, 0.1779, 0.6627], ["O", 0.1618, 0.8494, 0.6615], ["O", 0.0208, 0.5141, 0.6615], ["O", 0.4947, 0.0223, 0.6645], ["O", 0.6999, 0.2203, 0.7845], ["O", 0.005, 0.0409, 0.664], ["O", 0.9617, 0.3922, 0.7148], ["Hf", 0.2732, 0.4478, 0.8108], ["O", 0.6765, 0.8582, 0.7288], ["O", 0.351, 0.6516, 0.6635], ["O", 0.9967, 0.0274, 0.9589], ["O", 0.5452, 0.8755, 0.8399], ["O", 0.8365, 0.6491, 0.6661], ["O", 0.4242, 0.6602, 0.7959], ["O", 0.2856, 0.1632, 0.9017], ["O", 0.0359, 0.0392, 0.7786], ["O", 0.5425, 0.8708, 0.9126], ["O", 0.1882, 0.3543, 0.664], ["O", 0.4686, 0.9989, 0.9589], ["O", 0.3527, 0.1256, 0.7697], ["Hf", 0.87, 0.5045, 0.6864], ["Sm", 0.602, 0.7204, 0.8276], ["O", 0.0623, 0.1123, 0.725], ["O", 0.805, 0.159, 0.9586], ["O", 0.6131, 0.1397, 0.8419], ["O", 0.5775, 0.141, 0.7253], ["Sm", 0.092, 0.9543, 0.6932], ["Hf", 0.6619, 0.0476, 0.8082], ["Hf", 0.3609, 0.8239, 0.9331], ["O", 0.523, 0.4924, 0.9591], ["O", 0.3237, 0.6527, 0.9588], ["O", 0.4852, 0.938, 0.7836], ["O", 0.998, 0.4911, 0.9582], ["Hf", 0.2555, 0.0089, 0.8659], ["O", 0.2425, 0.3786, 0.9071], ["O", 0.8994, 0.838, 0.7213], ["O", 0.3998, 0.2148, 0.8499], ["Sm", 0.2547, 0.7504, 0.6856], ["Sm", 0.5057, 0.2674, 0.8055], ["Sm", 0.7784, 0.9678, 0.9327], ["O", 0.8084, 0.498, 0.9128], ["O", 0.6583, 0.1995, 0.9046], ["O", 0.275, 0.8906, 0.835], ["O", 0.0849, 0.0278, 0.8476]]}, "structure_after_r2scan": {"lattice_angstrom": [[9.567, 5.524, 0.0], [-9.567, 5.524, 0.0], [0.0, 0.0, 45.055]], "sites_fractional": [["Ga", 0.0098, 0.5048, 0.6208], ["Ga", 0.1661, 0.8392, 0.6196], ["Ga", 0.0007, 0.0066, 0.6244], ["Ga", 0.1716, 0.3375, 0.6213], ["Ga", 0.3409, 0.6654, 0.6212], ["Ga", 0.3339, 0.1713, 0.6213], ["Ga", 0.5046, 0.5019, 0.6237], ["Ga", 0.6711, 0.8364, 0.6242], ["Ga", 0.5, 0.004, 0.6209], ["Ga", 0.6705, 0.3359, 0.6221], ["Ga", 0.8382, 0.6692, 0.6234], ["Ga", 0.834, 0.1685, 0.6239], ["N", 0.1759, 0.6734, 0.6077], ["N", 0.336, 0.0056, 0.6071], ["N", 0.1674, 0.1688, 0.608], ["N", 0.3397, 0.5009, 0.6072], ["N", 0.5048, 0.838, 0.609], ["N", 0.5051, 0.3376, 0.6083], ["N", 0.6709, 0.6694, 0.6095], ["N", 0.8341, 0.0029, 0.6088], ["N", 0.6688, 0.1692, 0.6083], ["N", 0.838, 0.5028, 0.6087], ["N", 0.9971, 0.8378, 0.6082], ["N", 0.0018, 0.3335, 0.6083], ["Ga", 0.1683, 0.6676, 0.5647], ["Ga", 0.3341, 0.0012, 0.5644], ["Ga", 0.1661, 0.1663, 0.5651], ["Ga", 0.3344, 0.4998, 0.5646], ["Ga", 0.5013, 0.8341, 0.5653], ["Ga", 0.5009, 0.3345, 0.5652], ["Ga", 0.6672, 0.6671, 0.5659], ["Ga", 0.8335, 0.0003, 0.5658], ["Ga", 0.6676, 0.1673, 0.5651], ["Ga", 0.8336, 0.5006, 0.5652], ["Ga", 0.9984, 0.8341, 0.5652], ["Ga", 0.9997, 0.3325, 0.5652], ["N", 0.0, 0.5, 0.5509], ["N", 0.1667, 0.8333, 0.5509], ["N", 0.0, 0.0, 0.5509], ["N", 0.1667, 0.3333, 0.5509], ["N", 0.3333, 0.6667, 0.5509], ["N", 0.3333, 0.1667, 0.5509], ["N", 0.5, 0.5, 0.5509], ["N", 0.6667, 0.8333, 0.5509], ["N", 0.5, 0.0, 0.5509], ["N", 0.6667, 0.3333, 0.5509], ["N", 0.8333, 0.6667, 0.5509], ["N", 0.8333, 0.1667, 0.5509], ["Ga", 0.0, 0.5, 0.5074], ["Ga", 0.1667, 0.8333, 0.5074], ["Ga", 0.0, 0.0, 0.5074], ["Ga", 0.1667, 0.3333, 0.5074], ["Ga", 0.3333, 0.6667, 0.5074], ["Ga", 0.3333, 0.1667, 0.5074], ["Ga", 0.5, 0.5, 0.5074], ["Ga", 0.6667, 0.8333, 0.5074], ["Ga", 0.5, 0.0, 0.5074], ["Ga", 0.6667, 0.3333, 0.5074], ["Ga", 0.8333, 0.6667, 0.5074], ["Ga", 0.8333, 0.1667, 0.5074], ["N", 0.1667, 0.6667, 0.4932], ["N", 0.3333, 1.0, 0.4932], ["N", 0.1667, 0.1667, 0.4932], ["N", 0.3333, 0.5, 0.4932], ["N", 0.5, 0.8333, 0.4932], ["N", 0.5, 0.3333, 0.4932], ["N", 0.6667, 0.6667, 0.4932], ["N", 0.8333, 1.0, 0.4932], ["N", 0.6667, 0.1667, 0.4932], ["N", 0.8333, 0.5, 0.4932], ["N", 0.0, 0.8333, 0.4932], ["N", 1.0, 0.3333, 0.4932], ["Ga", 0.1667, 0.6667, 0.4498], ["Ga", 0.3333, 1.0, 0.4498], ["Ga", 0.1667, 0.1667, 0.4498], ["Ga", 0.3333, 0.5, 0.4498], ["Ga", 0.5, 0.8333, 0.4498], ["Ga", 0.5, 0.3333, 0.4498], ["Ga", 0.6667, 0.6667, 0.4498], ["Ga", 0.8333, 1.0, 0.4498], ["Ga", 0.6667, 0.1667, 0.4498], ["Ga", 0.8333, 0.5, 0.4498], ["Ga", 0.0, 0.8333, 0.4498], ["Ga", 1.0, 0.3333, 0.4498], ["N", 0.0, 0.5, 0.4356], ["N", 0.1667, 0.8333, 0.4356], ["N", 0.0, 0.0, 0.4356], ["N", 0.1667, 0.3333, 0.4356], ["N", 0.3333, 0.6667, 0.4356], ["N", 0.3333, 0.1667, 0.4356], ["N", 0.5, 0.5, 0.4356], ["N", 0.6667, 0.8333, 0.4356], ["N", 0.5, 0.0, 0.4356], ["N", 0.6667, 0.3333, 0.4356], ["N", 0.8333, 0.6667, 0.4356], ["N", 0.8333, 0.1667, 0.4356], ["Ga", 0.0, 0.5, 0.3922], ["Ga", 0.1667, 0.8333, 0.3922], ["Ga", 0.0, 0.0, 0.3922], ["Ga", 0.1667, 0.3333, 0.3922], ["Ga", 0.3333, 0.6667, 0.3922], ["Ga", 0.3333, 0.1667, 0.3922], ["Ga", 0.5, 0.5, 0.3922], ["Ga", 0.6667, 0.8333, 0.3922], ["Ga", 0.5, 0.0, 0.3922], ["Ga", 0.6667, 0.3333, 0.3922], ["Ga", 0.8333, 0.6667, 0.3922], ["Ga", 0.8333, 0.1667, 0.3922], ["N", 0.1667, 0.6667, 0.378], ["N", 0.3333, 1.0, 0.378], ["N", 0.1667, 0.1667, 0.378], ["N", 0.3333, 0.5, 0.378], ["N", 0.5, 0.8333, 0.378], ["N", 0.5, 0.3333, 0.378], ["N", 0.6667, 0.6667, 0.378], ["N", 0.8333, 1.0, 0.378], ["N", 0.6667, 0.1667, 0.378], ["N", 0.8333, 0.5, 0.378], ["N", 0.0, 0.8333, 0.378], ["N", 1.0, 0.3333, 0.378], ["H", 0.3333, 1.0, 0.3553], ["H", 0.1667, 0.1667, 0.3553], ["H", 0.3333, 0.5, 0.3553], ["H", 0.5, 0.8333, 0.3553], ["H", 0.6667, 0.6667, 0.3553], ["H", 0.6667, 0.1667, 0.3553], ["H", 0.8333, 0.5, 0.3553], ["H", 0.0, 0.8333, 0.3553], ["H", 1.0, 0.3333, 0.3553], ["Ga", 0.9982, 0.4994, 0.0009], ["Ga", 0.1688, 0.8334, 0.9981], ["Ga", 0.996, 0.9988, 0.9999], ["Ga", 0.1629, 0.3312, 0.0032], ["Ga", 0.3325, 0.6635, 0.0005], ["Ga", 0.3251, 0.1637, 0.0023], ["Ga", 0.4979, 0.4951, 0.9998], ["Ga", 0.6622, 0.819, 0.9991], ["Ga", 0.4971, 1.0, 0.9997], ["Ga", 0.6607, 0.3299, 0.002], ["Ga", 0.8321, 0.6644, 0.0009], ["Ga", 0.8275, 0.1631, 0.0007], ["N", 0.1659, 0.6658, 0.014], ["N", 0.3303, 0.9982, 0.0144], ["N", 0.16, 0.1639, 0.0159], ["N", 0.3331, 0.4986, 0.0146], ["N", 0.4997, 0.8318, 0.013], ["N", 0.4941, 0.3285, 0.0152], ["N", 0.6646, 0.659, 0.0155], ["N", 0.8262, 0.994, 0.0135], ["N", 0.662, 0.1632, 0.0151], ["N", 0.8311, 0.4968, 0.0147], ["N", 0.0014, 0.8333, 0.0131], ["N", 0.9947, 0.3309, 0.0148], ["Ga", 0.1667, 0.6671, 0.0574], ["Ga", 0.3328, 0.9993, 0.0575], ["Ga", 0.1656, 0.1659, 0.0585], ["Ga", 0.3342, 0.5004, 0.0578], ["Ga", 0.5006, 0.8336, 0.057], ["Ga", 0.4993, 0.3332, 0.058], ["Ga", 0.6665, 0.6658, 0.058], ["Ga", 0.8322, 0.9989, 0.0571], ["Ga", 0.6658, 0.1659, 0.0579], ["Ga", 0.8332, 0.4998, 0.0578], ["Ga", 0.0009, 0.8337, 0.0569], ["Ga", 0.9988, 0.333, 0.058], ["N", 0.0, 0.5, 0.0718], ["N", 0.1667, 0.8333, 0.0718], ["N", 0.0, 0.0, 0.0718], ["N", 0.1667, 0.3333, 0.0718], ["N", 0.3333, 0.6667, 0.0718], ["N", 0.3333, 0.1667, 0.0718], ["N", 0.5, 0.5, 0.0718], ["N", 0.6667, 0.8333, 0.0718], ["N", 0.5, 0.0, 0.0718], ["N", 0.6667, 0.3333, 0.0718], ["N", 0.8333, 0.6667, 0.0718], ["N", 0.8333, 0.1667, 0.0718], ["Ga", 0.0, 0.5, 0.1153], ["Ga", 0.1667, 0.8333, 0.1153], ["Ga", 0.0, 0.0, 0.1153], ["Ga", 0.1667, 0.3333, 0.1153], ["Ga", 0.3333, 0.6667, 0.1153], ["Ga", 0.3333, 0.1667, 0.1153], ["Ga", 0.5, 0.5, 0.1153], ["Ga", 0.6667, 0.8333, 0.1153], ["Ga", 0.5, 0.0, 0.1153], ["Ga", 0.6667, 0.3333, 0.1153], ["Ga", 0.8333, 0.6667, 0.1153], ["Ga", 0.8333, 0.1667, 0.1153], ["N", 0.1667, 0.6667, 0.1295], ["N", 0.3333, 1.0, 0.1295], ["N", 0.1667, 0.1667, 0.1295], ["N", 0.3333, 0.5, 0.1295], ["N", 0.5, 0.8333, 0.1295], ["N", 0.5, 0.3333, 0.1295], ["N", 0.6667, 0.6667, 0.1295], ["N", 0.8333, 1.0, 0.1295], ["N", 0.6667, 0.1667, 0.1295], ["N", 0.8333, 0.5, 0.1295], ["N", 0.0, 0.8333, 0.1295], ["N", 1.0, 0.3333, 0.1295], ["Ga", 0.1667, 0.6667, 0.1729], ["Ga", 0.3333, 1.0, 0.1729], ["Ga", 0.1667, 0.1667, 0.1729], ["Ga", 0.3333, 0.5, 0.1729], ["Ga", 0.5, 0.8333, 0.1729], ["Ga", 0.5, 0.3333, 0.1729], ["Ga", 0.6667, 0.6667, 0.1729], ["Ga", 0.8333, 1.0, 0.1729], ["Ga", 0.6667, 0.1667, 0.1729], ["Ga", 0.8333, 0.5, 0.1729], ["Ga", 0.0, 0.8333, 0.1729], ["Ga", 1.0, 0.3333, 0.1729], ["N", 0.0, 0.5, 0.1871], ["N", 0.1667, 0.8333, 0.1871], ["N", 0.0, 0.0, 0.1871], ["N", 0.1667, 0.3333, 0.1871], ["N", 0.3333, 0.6667, 0.1871], ["N", 0.3333, 0.1667, 0.1871], ["N", 0.5, 0.5, 0.1871], ["N", 0.6667, 0.8333, 0.1871], ["N", 0.5, 0.0, 0.1871], ["N", 0.6667, 0.3333, 0.1871], ["N", 0.8333, 0.6667, 0.1871], ["N", 0.8333, 0.1667, 0.1871], ["Ga", 0.0, 0.5, 0.2306], ["Ga", 0.1667, 0.8333, 0.2306], ["Ga", 0.0, 0.0, 0.2306], ["Ga", 0.1667, 0.3333, 0.2306], ["Ga", 0.3333, 0.6667, 0.2306], ["Ga", 0.3333, 0.1667, 0.2306], ["Ga", 0.5, 0.5, 0.2306], ["Ga", 0.6667, 0.8333, 0.2306], ["Ga", 0.5, 0.0, 0.2306], ["Ga", 0.6667, 0.3333, 0.2306], ["Ga", 0.8333, 0.6667, 0.2306], ["Ga", 0.8333, 0.1667, 0.2306], ["N", 0.1667, 0.6667, 0.2448], ["N", 0.3333, 1.0, 0.2448], ["N", 0.1667, 0.1667, 0.2448], ["N", 0.3333, 0.5, 0.2448], ["N", 0.5, 0.8333, 0.2448], ["N", 0.5, 0.3333, 0.2448], ["N", 0.6667, 0.6667, 0.2448], ["N", 0.8333, 1.0, 0.2448], ["N", 0.6667, 0.1667, 0.2448], ["N", 0.8333, 0.5, 0.2448], ["N", 0.0, 0.8333, 0.2448], ["N", 1.0, 0.3333, 0.2448], ["H", 0.3333, 1.0, 0.2674], ["H", 0.1667, 0.1667, 0.2674], ["H", 0.3333, 0.5, 0.2674], ["H", 0.5, 0.8333, 0.2674], ["H", 0.6667, 0.6667, 0.2674], ["H", 0.6667, 0.1667, 0.2674], ["H", 0.8333, 0.5, 0.2674], ["H", 0.0, 0.8333, 0.2674], ["H", 1.0, 0.3333, 0.2674], ["O", 0.8816, 0.1723, 0.8226], ["Sm", 0.0184, 0.2263, 0.6927], ["Hf", 0.8664, 0.9692, 0.7478], ["Hf", 0.4871, 0.1753, 0.6839], ["O", 0.0471, 0.6798, 0.7113], ["Hf", 0.1543, 0.1794, 0.9363], ["O", 0.2962, 0.1615, 0.9617], ["O", 0.3779, 0.3705, 0.7892], ["O", 0.1678, 0.5738, 0.8173], ["O", 0.8346, 0.8431, 0.8395], ["O", 0.1857, 0.3282, 0.8464], ["O", 0.2531, 0.5853, 0.7191], ["O", 0.8376, 0.6546, 0.9602], ["O", 0.6756, 0.3325, 0.6643], ["Sm", 0.4624, 0.1756, 0.9315], ["O", 0.9941, 0.0806, 0.9054], ["O", 0.8244, 0.1637, 0.6647], ["O", 0.8254, 0.1289, 0.7316], ["Sm", 0.6939, 0.6893, 0.6966], ["Hf", 0.3565, 0.3573, 0.8754], ["O", 0.235, 0.758, 0.7665], ["O", 0.139, 0.3438, 0.7786], ["O", 0.9277, 0.4679, 0.7662], ["O", 0.5391, 0.4326, 0.8995], ["Hf", 0.4005, 0.003, 0.746], ["O", 0.9819, 0.3462, 0.9155], ["Hf", 0.6698, 0.5889, 0.9337], ["Hf", 0.9455, 0.0308, 0.8171], ["O", 0.7129, 0.4387, 0.8227], ["O", 0.1595, 0.3347, 0.9622], ["O", 0.4479, 0.5181, 0.8459], ["O", 0.6531, 0.317, 0.9611], ["Hf", 0.9269, 0.9079, 0.8798], ["O", 0.7722, 0.021, 0.8784], ["O", 0.1877, 0.8265, 0.957], ["O", 0.3048, 0.0145, 0.7097], ["Hf", 0.8143, 0.331, 0.9366], ["Sm", 0.6551, 0.9928, 0.6937], ["O", 0.0756, 0.862, 0.8888], ["O", 0.8989, 0.3946, 0.8621], ["O", 0.1939, 0.6591, 0.9111], ["Sm", 0.4581, 0.7176, 0.7477], ["O", 0.3845, 0.9837, 0.8958], ["Hf", 0.7854, 0.2989, 0.7407], ["Hf", 0.5833, 0.0078, 0.878], ["O", 0.7386, 0.4304, 0.7203], ["O", 0.2586, 0.3305, 0.7198], ["Hf", 0.0917, 0.5803, 0.7406], ["O", 0.497, 0.5768, 0.7212], ["Hf", 0.2174, 0.232, 0.7578], ["Sm", 0.6918, 0.3735, 0.8704], ["Sm", 0.0106, 0.6944, 0.9257], ["O", 0.6736, 0.8366, 0.6652], ["Sm", 0.9031, 0.4076, 0.8136], ["Hf", 0.3103, 0.7756, 0.8087], ["Hf", 0.3476, 0.4917, 0.6891], ["O", 0.6684, 0.7804, 0.9593], ["Sm", 0.9832, 0.2525, 0.8727], ["O", 0.7526, 0.9334, 0.7921], ["Hf", 0.1657, 0.4855, 0.9336], ["O", 0.4366, 0.8717, 0.7194], ["O", 0.7807, 0.7637, 0.9057], ["O", 0.5091, 0.5098, 0.6648], ["O", 0.3499, 0.1896, 0.6617], ["O", 0.1599, 0.8546, 0.6591], ["O", 0.0277, 0.5214, 0.6608], ["O", 0.4909, 0.018, 0.6632], ["O", 0.7016, 0.225, 0.7838], ["O", 0.0036, 0.0317, 0.6648], ["O", 0.959, 0.3991, 0.7137], ["Hf", 0.2718, 0.4537, 0.8113], ["O", 0.6729, 0.8536, 0.7292], ["O", 0.3567, 0.6544, 0.6621], ["O", 0.995, 0.0244, 0.9595], ["O", 0.5292, 0.8788, 0.8393], ["O", 0.8433, 0.6528, 0.6655], ["O", 0.4224, 0.6648, 0.7979], ["O", 0.2775, 0.1642, 0.9019], ["O", 0.0381, 0.0478, 0.7804], ["O", 0.5366, 0.8673, 0.9113], ["O", 0.1903, 0.3573, 0.6617], ["O", 0.4738, 0.9983, 0.9587], ["O", 0.3463, 0.1346, 0.7662], ["Hf", 0.8689, 0.4996, 0.6846], ["Sm", 0.6035, 0.7266, 0.8305], ["O", 0.0522, 0.0914, 0.7268], ["O", 0.8069, 0.1649, 0.9597], ["O", 0.6162, 0.1472, 0.8423], ["O", 0.5773, 0.1508, 0.725], ["Sm", 0.0721, 0.9239, 0.6961], ["Hf", 0.6621, 0.0567, 0.8081], ["Hf", 0.3586, 0.8243, 0.933], ["O", 0.5121, 0.4854, 0.9598], ["O", 0.3252, 0.6566, 0.9588], ["O", 0.4828, 0.9483, 0.7838], ["O", 0.9985, 0.4948, 0.959], ["Hf", 0.252, 0.0142, 0.8659], ["O", 0.2324, 0.3782, 0.9069], ["O", 0.885, 0.8197, 0.7281], ["O", 0.4001, 0.2202, 0.8507], ["Sm", 0.2643, 0.7651, 0.6841], ["Sm", 0.5039, 0.2742, 0.8045], ["Sm", 0.773, 0.9712, 0.9331], ["O", 0.7997, 0.4946, 0.9145], ["O", 0.6665, 0.1953, 0.905], ["O", 0.2703, 0.9009, 0.8339], ["O", 0.085, 0.0453, 0.849]]}, "definitions": "The barrier for holes is the channel's valence edge less the insulator's, and that for electrons is the insulator's conduction edge less the channel's. By our own rule, the glass's valence edge passes over one filled level for every 20 anions, which in oxides usually puts it 0.2 to 0.7 eV under the highest, and with nitrogen can put it further. Its conduction edge passes over up to as many empty levels that are spread over fewer than ten atoms.", "notes_on_the_results": {"known_limit": "Against 12 measured cases on GaN and SiC, ten of this method's conduction edges were within about 0.8 eV, as often high as low. MgO's was about 3 eV too low, and that of an oxide of Al and Ti 1.5 eV too high. So a change in the barrier for electrons between insulators was no better than predicting none. Where our DFT code holds a lanthanide's 4f shell in the core, it uses pslibrary's PAW files with an added f projector. That projector was set by agreement with VASP, so a repeat in VASP isn't wholly independent. "}, "run_times": ["r²SCAN and HSE06 on the channel's crystal in our DFT code (4 atoms): 11 s on 16 vCPUs (Intel Xeon).", "melt, quench and vibrations of the glass with PET-MAD, 6 runs (98 atoms): 1,818 to 1,900 s each on 4 vCPUs (AMD EPYC).", "r²SCAN relaxation of the glass in our DFT code, 6 runs (98 atoms): 141 to 737 s each on 16 vCPUs (AMD EPYC, Intel Xeon).", "levels of the glass in our DFT code, once with HSE06 and twice with dielectric-dependent PBE0, 6 runs (98 atoms): 332 to 904 s each on 16 vCPUs (AMD EPYC, Intel Xeon).", "melt and quench of the insulator on the channel with PET-MAD, 10 runs (275 atoms): 1,096 to 1,987 s each on 16 vCPUs (AMD EPYC).", "r²SCAN relaxation of the stack in our DFT code, 10 runs (365 atoms): 482 to 987 s each on 16 vCPUs (AMD EPYC, Intel Xeon)."]}